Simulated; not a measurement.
{"formula": "ThO2", "space_group": "Fm-3m", "property": "the elastic constants, and the bulk, shear and Young's moduli", "method": {"name": "small strains, starting from the crystal as relaxed in rVV10", "program": "VASP 6.6.1", "run_in": "rVV10", "as_run": ["VASP strained the relaxed crystal, in rVV10."], "in_general": "The cell is strained slightly along each independent direction, its atoms are relaxed, and the elastic constants are read from the stresses, in the ground state's own method and magnetic order. The moduli are Hill's means for a dense polycrystal at 0 K. They say how a perfect crystal gives at first, and nothing of when it yields or breaks. Our DFT code, VASP or ABINIT gives the forces and stresses, and our own scripts fit the constants to them. Outside our DFT code they also relax the atoms, and they correct VASP's stress for its cutoff."}, "notes": ["VASP strained the relaxed crystal, in rVV10."], "structure": {"cell": {"a": 5.659}, "sites": [["Th", "4a", 0, 0, 0], ["O", "8c", 0.25, 0.25, 0.25]], "relaxed_in": "rVV10", "starting_structure": "a measured one from the Crystallography Open Database"}, "values": {"bulk_modulus_in_GPa": 186, "shear_modulus_in_GPa": 87, "Young's_modulus_in_GPa": 225}, "notes_on_the_results": {"notes": ["Elastic constants in GPa (atoms relaxed under strains of about 1%): C₁₁ = 343, C₁₂ = 107, C₄₄ = 70.2.", "A polycrystal, by Hill's mean: bulk modulus 186 GPa, shear modulus 86.6 GPa, Young's modulus 225 GPa, Poisson's ratio 0.30."]}, "run_times": {"this_calculation": ["The learned potential PET-OMat, finite-difference Hessian to precondition DFT's relaxation, 2 runs (3 atoms): 8 s each on 4 vCPUs (Intel Xeon).", "VASP, rVV10 relaxation in a fixed cell for the elastic constants, 2 runs (3 atoms, 7×7×7 k-mesh): 37 s (2 steps) and 46 s (3 steps) on 16 vCPUs.", "Together these used 23 vCPU-minutes."]}}